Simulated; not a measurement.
{"formula": "Li2MgRh2O6", "space_group": "C2/m", "property": "magnetic ground state among collinear orders", "method": {"name": "r²SCAN", "program": "dft", "known_error": "On oxides and halides that come out as metals without a U in our tests, it told rightly whether a magnet has a net moment or is an antiferromagnet in 25 of 44, and gave moments to 32 of 38 that have no magnetic order. Its competing phases and elements may have used any of our builds. Put on one zero, their energies agreed within 0.13 meV per atom in nine of ten, but about one magnetic run in fifty ended in another state."}, "notes": ["The moments are spins alone, and a site's is that within a sphere whose radius is about 0.4 of its atom's shortest bond. That holds only a third to three quarters of a 4d or 5d ion's spin.", "A label such as O1 counts that element's sites, in the structure's order.", "Without a U, r²SCAN can turn an insulating oxide or halide with moments into a metal.", "r²SCAN can give a metal moments that are too large, or that the real one lacks, and can choose the wrong order."], "caution": "Some of these results are doubtful; see the notes after them.", "values": {"magnetic_order": "antiferromagnetic", "kind_of_order_is_decided_in_this_method": false, "net_moment_μB_per_formula_unit": 0.0, "site_moments_μB": {"Rh": [0.55, -0.55], "O1": [0.16, -0.16], "O2": [0.07, -0.07]}, "list_of_orders": [{"order": "the ground state's order (spins opposed in none of the Rh–Rh pairs at 2.78 Å, none at 3.05 Å, all at 5.15 Å and half at 5.18 Å)", "energy_meV_per_magnetic_atom": -1.0}, {"order": "parallel spins", "energy_meV_per_magnetic_atom": 0}, {"order": "spins opposed in none of the Rh–Rh pairs at 2.78 Å, half at 3.05 Å, none at 5.15 Å and 3/4 at 5.18 Å", "energy_meV_per_magnetic_atom": 14.9}, {"order": "spins opposed in none of the Rh–Rh pairs at 2.78 Å, half at 3.05 Å, all at 5.15 Å and 3/4 at 5.18 Å", "energy_meV_per_magnetic_atom": 16.1}, {"order": "spins opposed in all of the Rh–Rh pairs at 2.78 Å, all at 3.05 Å, all at 5.15 Å and none at 5.18 Å (0.2 μB on Rh)", "energy_meV_per_magnetic_atom": 70}]}, "structure": {"cell": {"a": 5.181, "b": 8.783, "c": 5.154, "beta": 109.93}, "sites": [["Li", "4g", 0, 0.1715, 0], ["Mg", "2c", 0, 0, 0.5], ["Rh", "4h", 0, 0.3419, 0.5], ["O", "4i", 0.2463, 0, 0.2655], ["O", "8j", 0.2399, 0.1771, 0.7176]], "relaxed_in": "r²SCAN", "starting_structure": "a calculated one from the Alexandria database"}, "ground_state": {"method": "r²SCAN", "program": "dft", "energy_above_hull_meV_per_atom": 62}, "notes_on_the_results": {"notes": ["By their coarse meshes of k-points, the list's energies can be several meV off.", "The magnetic order is undecided, since the lowest states are too close to rank with confidence. One of them has a net moment of 2.0 μB per formula unit, and the values are for another. Spins are parallel out to 5.10 Å, and opposed in all of the Rh–Rh pairs at 5.15 Å and in half at 5.18 Å. The spins form alternating (001) layers, 4.8 Å apart.", "This is the lowest state found from 14 collinear starts. The list's distances and energies, per Rh, are from rougher runs with fewer k-points, on the structure relaxed from parallel spins. With the full k-points, and relaxed only where that promised a gain, this state lies 0.7 meV per Rh below parallel spins. Relaxing this order promised next to no gain, so its structure is the one to which the parallel start relaxed. The list leaves out further states, from +16.1 up.", "The ground state leaves out spin–orbit coupling, which is strong on Rh, and can change or remove the moments, and with them the order and any gap."]}}